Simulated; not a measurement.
{"formula": "Ca2Cu3Zn4", "space_group": "Fmmm", "property": "optical response and colour of a metal", "method": {"name": "r²SCAN", "program": "dft", "known_error": "In our tests on 21 metals, its reflectance near 633 nm missed the measured one by 4 percentage points in the median, but by 19 to 28 in copper, TiN and AuAl₂, and in an earlier test by 38 in VN."}, "notes": ["The spectrum is that of independent particles, without local fields or spin–orbit coupling. The free electrons' damping isn't calculated, but taken as 0.1 eV. The transitions between bands are smeared by 0.1 eV, and their lifetimes, which would smooth peaks and dips, are left out.", "A reflectance is a flat surface's at normal incidence, and the colour is that of its mirror reflection in daylight. They and ε are means over polarisations. The film is free-standing and has that mean ε, and the sunlight is AM1.5G. The sphere is far smaller than the wavelength, and a value for a range is a mean over photon energy.", "r²SCAN puts the filled d bands of Cu too high, so any transitions from them begin too low, in a true metal by some tenths of an eV.", "The lowest plasmon is taken as the first energy at which ε₁ rises through zero with an ε₂ under 2, or under 5 if that zero is sharp. The strongest peak of energy loss can lie far higher. Over 8 eV ε₁ often grazes zero, so the plasmon can be many eV wide, and another zero could have counted. Its energy hasn't been tested against measurement."], "values": {"unscreened_plasma_energy_of_free_electrons_eV": 5.29, "least_unscreened_plasma_energy_over_polarisations_eV": 5.1, "polarisation_of_plasmon_and_onset": "none, as they are those of the mean ε", "lowest_plasmon_eV": 11.57, "interband_onset_eV": null, "reflectance_percent": {"450 nm": 70, "550 nm": 70, "633 nm": 70, "650 nm": 70}, "permittivity_at_633_nm": {"ε1": -14, "ε2": 17}, "interband_ε2": {"0.5 eV": 124, "0.75 eV": 62, "1 eV": 37, "1.25 eV": 28, "1.5 eV": 20, "2 eV": 16, "3 eV": 6.6, "5 eV": 4.0}, "plasmonic_quality_−ε1/ε2_at_633_nm": 0.83, "colour_CIELAB": {"L*": 87, "a*": 0, "b*": 0, "C*": 0}, "sunlight_absorbed_by_an_opaque_piece_percent": 25, "daylight_through_a_10_nm_film_percent": 25, "width_of_hyperbolic_range_eV": 0.0, "absorption_of_a_small_sphere_in_water_um2_per_um3": {"400 to 700 nm": 17, "700 to 1350 nm": 3.6}, "mean_interband_ε2_from_800_to_2500_nm": 48}, "structure": {"cell": {"a": 5.093, "b": 9.103, "c": 13.107}, "sites": [["Ca", "8i", 0, 0, 0.3663], ["Cu", "4a", 0, 0, 0], ["Cu", "8e", 0.25, 0.25, 0], ["Zn", "16m", 0, 0.1708, 0.1608]], "relaxed_in": "r²SCAN", "starting_structure": "a calculated one from the Alexandria database"}, "ground_state": {"method": "r²SCAN", "program": "dft", "energy_above_hull_meV_per_atom": 72, "magnetic_order": "none"}, "notes_on_the_results": {"notes": ["The free electrons' plasma energy is 5.29 eV (5.3 along a, 5.1 along b and 5.5 along c). With the transitions between bands, the lowest plasmon lies at 11.57 eV, where the mean ε₁ rises through zero and ε₂, with the free electrons' part, is 0.80.", "The mean ε₂ of the transitions between bands is already over 1 at 0.3 eV, the lowest energy that is looked at, so no onset is given. A clear window, in which it stays under 1 just above the plasmon, is looked for only where the plasmon lies under 5 eV.", "At 633 nm, by axis, ε is −9.2 + 18i along a, −14 + 18i along b and −20 + 17i along c. Depending on the polarisation, it reflects 64% along a, 71% along b and 77% along c, a contrast of 13 points.", "The absorption of a small sphere of it in water has no strong, clear peak between 0.5 and 5 eV, but rises to 116 μm² per μm³ by 5 eV. The sphere's plasmon needs ε₁ near −3.5 and a small ε₂."]}, "run_times": {"this_property": ["r²SCAN single point with independent-particle optics (9 atoms, 480 k-points, 240-point k-mesh for the optics, 120 bands, k·p interpolation between the k-points): 93 s on 4 vCPUs (AMD EPYC)."]}}